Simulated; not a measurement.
{"formula": "Ba5Te4S", "space_group": "Immm", "property": "band gap", "method": {"name": "HSE06, without phonons or spin–orbit coupling, but for the values that name the coupling", "program": "dft", "known_error": "In our tests on 150 semiconductors to which it gave 1 to 4 eV, HSE06 missed the measured gap by 0.3 eV on average, and was up to about 1 eV too narrow in ionic ones."}, "notes": ["The change that spin–orbit coupling makes to the gap is from HSE06 made self-consistent with it.", "In our tests on 16 gaps under 4 eV, HSE06 with the coupling was 0.2 eV narrower than measured on average, and it can be 1 eV narrower in an ionic crystal.", "Coordinates of k are in the reciprocal axes of the conventional cell."], "structure": {"cell": {"a": 4.85, "b": 6.921, "c": 24.427}, "sites": [["Ba", "2a", 0, 0, 0], ["Ba", "4i", 0, 0, 0.2022], ["Ba", "4i", 0, 0, 0.4101], ["Te", "4j", 0.5, 0, 0.0996], ["Te", "4j", 0.5, 0, 0.3049], ["S", "2d", 0.5, 0, 0.5]], "relaxed_in": "r²SCAN+rVV10", "starting_structure": "a calculated one from the Alexandria database"}, "values": {"band_gap_eV": 2.29, "gap_type": "indirect", "valence_top_at": "Γ", "conduction_bottom_at": "zone-boundary point k = (0.5, 0, 0.5)", "least_direct_gap_eV": 2.41, "least_direct_gap_at": "zone-boundary point k = (0, 0, 1)", "band_gap_with_spin_orbit_eV": 2.04, "least_direct_gap_with_spin_orbit_eV": 2.22}, "ground_state": {"method": "r²SCAN+rVV10", "program": "dft", "energy_above_hull_meV_per_atom": 30, "band_gap_eV": 1.88, "band_gap_with_spin_orbit_eV": 1.65, "magnetic_order": "none"}, "run_times": {"this_property": ["HSE06 single point with band energies, 2 runs (10 atoms): 17 s (15 k-points, bands at 2 k-points) and 29 s (25 k-points, bands at 4 k-points) on 16 vCPUs (AMD EPYC).", "HSE06+SOC single point with band energies (10 atoms, 15 k-points, bands at 2 k-points): 75 s on 32 vCPUs (AMD EPYC).", "Together these used 52 vCPU-minutes."]}}